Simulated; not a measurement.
{"subject": "A step of wet etching: the Si–O bond of Si(C₂H₅)(CH₃)₂–OSiH₃, attacked in water by water, helped by H₃PO₄, with 3 further water molecules", "context": "The cluster is a free molecule that stands for one site of a silylated oxide or low-k film, with no lattice to hold it. The etchant is met in hot phosphoric acid. Clusters and etchants are crossed systematically, so this needn't be a workable etch, and one step's rate isn't a film's etch rate.", "cluster_smiles": "CC[Si:1](C)(C)[O:2][SiH3]", "etchant_smiles": "[OH2:3].OP(O)(O)=O", "numbered_atoms": "1 is the centre, 2 leaves it, and 3 or an atom like it attacks. Protons on N, O, S and halogens are free to move, so the names are of the starting forms.", "total_charge": 0, "method": {"search": "A learned potential (OrbMol-v2), with a correction for the solvent that we fitted to DFT, searched at random for the complexes, intermediates and saddles, with protons passing directly or by way of the other molecules. It kept only paths on which the named etchant breaks the named bond, though a water may bind the centre too, and which leave the cluster's other bonds whole. So an attack by another of the molecules, on another bond or on a capping group may be faster. Most of that search ran on a quicker network that we taught to copy the potential, which then refined the lowest. All structures are closed shells, so no path by way of radicals, or of the solid's own electrons and holes, was searched.", "structures_and_vibrations": "B3LYP-D4 in PySCF, in a C-PCM continuum of water with SMD's radii (but at least 2 Å for metals), then converged the lowest candidates, followed each saddle downhill to both its ends by relaxations in short steps, and gave the vibrations, by differences of its forces. Its basis is def2-SVP on H to F, and def2-TZVP on heavier atoms without the main groups' f functions, with diffuse functions on N, chalcogens and halogens. Every structure, vibration and energy here is from DFT or beyond. ", "energies": "Final energies are single points by PySCF, in the def2-TZVPD basis with density fitting, in SMD's continuum of water at 25 °C, with SMD18's radii for Br and I and at least 2 Å for each metal. Elements past Kr have def2's scalar-relativistic core potentials, and there is no other relativity, no spin–orbit coupling and no counterpoise correction. The second continuum is C-PCM, with 1.2 times the van der Waals radii (1.32 Å for H, and at least 2.4 Å for metals) and no surface tensions. The values in a vacuum are on the same structures. There most ions with two or more negative charges don't bind their last electrons, which only the basis holds in. CCSD(T) is a composite estimate of its basis limit in a vacuum, with ωB97M-V's solvation energy added: Hartree–Fock in quadruple zeta, MP2's correlation extrapolated from triple and quadruple zeta (both by PySCF), and Psi4's DLPNO-CCSD(T) less its local MP2 in triple zeta, with its normal cut-offs, but for a tight one on pairs and looser ones on triples. The bases are jun-cc-pV(n+d)Z for H, B to F and Al to Cl, cc-pwCVnZ for the d block, and aug-cc-pwCVnZ less its highest diffuse shell for the heavier p block, with core potentials from Cu on. The d block's outer cores and the heavier p block's d shells are correlated, and other cores are frozen. On 14 small reactions of ours, the local approximation was 0.014 eV (0.6% of their mean size) from canonical CCSD(T) on average, and at most 0.04 eV (3%), and bound every complex a little too weakly.", "charges_and_bond_orders": "Charges, Wiberg's bond orders (both in intrinsic atomic orbitals) and frontier levels are ωB97M-V's in SMD. Atoms are numbered by their lines in that point's own structure, and angles are in degrees.", "free_energies": "A free energy adds to each method's energy the zero-point and thermal terms of a rigid rotor and harmonic oscillator, with Grimme's free-rotor entropy for soft modes, at 1 mol/L. Each state is the lowest arrangement that was found for it, with no symmetry number or entropy of conformers, so values are for one bond. Changes of conformer and of hydrogen bonds, the moves of protons away from an intermediate's centre or within the reactants' and products' complexes, and a metal's uptake of water are all taken to be fast.", "barriers_and_rates": "The barrier is the largest rise in free energy along the path, from the separate reactants, their complex, or any intermediate that is reached before that rise's top. B3LYP-D4, with estimated thermal terms, judges which minima off the path are so reached. But where such a minimum seemed deep enough to raise the barrier, and its way in lay within about 30 kJ/mol of that top, ωB97M-V at 25 °C settles it for all methods. Every method's barrier is along the path that is lowest by ωB97M-V, which needn't be its own lowest. Rates are Eyring's, with no tunnelling or recrossing. The continuum is that of pure water at 25 °C at every temperature, which is a rough stand-in for a hot or concentrated bath, and its own entropy is counted in the energy. Bringing molecules together costs a gas's entropy here, so a barrier from the separate reactants probably grows too fast with temperature, by roughly 15 kJ/mol in 100 K, and these rates give no reliable activation energy."}, "known_errors": "These calculations missed their check against measurements, in every method. On 31 measured rates of molecules in water, ωB97M-V's barriers are 13 kJ/mol (17%) off on average, which is over a hundredfold in rate. It orders 49 of 53 clearly different pairs of molecules' rates rightly, but its differences are about as far off as the measured ones are large. Against 19 etch rates of Si, Ge and their compounds, each taken as one site's barrier, it's 27 kJ/mol (30%) off, and orders only 16 of 21 clear pairs rightly, so it doesn't predict selectivities. Its 22 activation energies are 30 kJ/mol (51%) too low on average. No molecule tested an oxidation, fluoride's attack on Si, or any bond of Si or Ge but Si–O, and nothing tested HfO₂, ZrO₂, a low-k film or any III–V compound but AlN. For Si–O bonds, ωB97M-V's barriers are 13 kJ/mol (19%) too high on average for four methylsiloxanes with H₃O⁺ and OH⁻, but 30 (30%) too low against six etch rates of silica. Water's own path also runs in such a bath, so a barrier above water's doesn't mean that this etchant slows the step. In our own tests, three new searches in place of the one, with an earlier and less thorough way of following them up, moved 102 barriers by 4 kJ/mol (6%) on average, 13 of them by over 10, and by at most 26. Converging and vibrating the structures again in a triple-zeta basis on every atom moved 21 smaller cases' barriers by 1.2 kJ/mol (1.4%) on average, and by at most 4. The forces leave out the grid's response. Adding it, on a finer grid, moved 34 structures' free energies by 0.3 kJ/mol on average (0.4% of a typical barrier), and by at most 3.", "separate_reactants": {"about": "The zero of every level is the cluster alone at 1 mol/L, and the etchant together with its waters at 1 mol/L, each in the continuum.", "cluster": {"centre": "Si3", "centre's_charge": 1.58, "centre's_neighbours": [{"atoms": "Si3–O6", "group": "O(Si), which leaves", "length_ang": 1.673, "bond_order": 0.7, "charge": -1.01, "hydrogen_bonds_accepted": 0}, {"atoms": "Si3–C2", "group": "CH₂(C)", "length_ang": 1.872, "bond_order": 0.81, "charge": -0.71, "angle_from_the_leaving_atom": 108}, {"atoms": "Si3–C4", "group": "CH₃", "length_ang": 1.865, "bond_order": 0.83, "charge": -0.91, "angle_from_the_leaving_atom": 108}, {"atoms": "Si3–C5", "group": "CH₃", "length_ang": 1.863, "bond_order": 0.84, "charge": -0.91, "angle_from_the_leaving_atom": 106}], "highest_filled_eV": -9.858, "lowest_empty_eV": 1.042}, "etchant_with_its_waters": {"molecules": "H₃PO₄ + 4 H₂O", "highest_filled_eV": -11.133}}, "mechanism": "direct: no adduct of the new group was found to lie on the path", "lowest_path_found": [{"point": "the reactants' complex", "molecules": "Si₂C₄H₁₄O + H₃PO₄ + 4 H₂O", "free_energy_at_25_C_kJ_per_mol": {"ωB97M-V": 15.4, "PBE0-D3(BJ)": 10.3, "r²SCAN-D4": 11.5, "LC-ωPBE-D3(BJ)": 11.0, "ωB97M-V in C-PCM": 24.2}, "energy_without_thermal_terms_by_ωB97M-V_kJ_per_mol": -45.1, "centre": "Si3", "centre's_charge": 1.55, "centre's_neighbours": [{"atoms": "Si3–O6", "group": "O(Si), which leaves", "length_ang": 1.701, "bond_order": 0.66, "charge": -0.98, "hydrogen_bonds_accepted": 1}, {"atoms": "Si3–C2", "group": "CH₂(C)", "length_ang": 1.865, "bond_order": 0.84, "charge": -0.7, "angle_from_the_leaving_atom": 106}, {"atoms": "Si3–C4", "group": "CH₃", "length_ang": 1.863, "bond_order": 0.84, "charge": -0.91, "angle_from_the_leaving_atom": 107}, {"atoms": "Si3–C5", "group": "CH₃", "length_ang": 1.86, "bond_order": 0.84, "charge": -0.9, "angle_from_the_leaving_atom": 108}]}, {"point": "saddle 1", "what": "Between the two ends of its descents, Si3–O8 forms, Si3–O6 breaks, H31 moves from O8 to O16 and H34 moves from O13 to O6.", "unstable_mode_per_cm": "73i", "that_mode_mostly_changes": ["Si3–O6"], "free_energy_at_25_C_kJ_per_mol": {"ωB97M-V": 99.0, "PBE0-D3(BJ)": 102.2, "r²SCAN-D4": 101.7, "LC-ωPBE-D3(BJ)": 100.1, "ωB97M-V in C-PCM": 110.7}, "energy_without_thermal_terms_by_ωB97M-V_kJ_per_mol": 33.1, "centre": "Si3", "centre's_charge": 1.5, "centre's_neighbours": [{"atoms": "Si3–O6", "group": "OH(Si), which leaves", "length_ang": 2.292, "bond_order": 0.2, "charge": -0.88, "hydrogen_bonds_accepted": 0}, {"atoms": "Si3–C2", "group": "CH₂(C)", "length_ang": 1.871, "bond_order": 0.85, "charge": -0.67, "angle_from_the_leaving_atom": 85}, {"atoms": "Si3–C4", "group": "CH₃", "length_ang": 1.866, "bond_order": 0.87, "charge": -0.88, "angle_from_the_leaving_atom": 85}, {"atoms": "Si3–C5", "group": "CH₃", "length_ang": 1.863, "bond_order": 0.88, "charge": -0.88, "angle_from_the_leaving_atom": 88}, {"atoms": "Si3–O8", "group": "OH₂", "length_ang": 1.906, "bond_order": 0.43, "charge": -0.69, "hydrogen_bonds_accepted": 0, "angle_from_the_leaving_atom": 177}], "other_changing_bonds": [{"atoms": "O6–H34", "length_ang": 1.02, "bond_order": 0.65}, {"atoms": "O8–H31", "length_ang": 1.033, "bond_order": 0.64}, {"atoms": "O13–H34", "length_ang": 1.539, "bond_order": 0.18}, {"atoms": "O16–H31", "length_ang": 1.52, "bond_order": 0.2}]}, {"point": "the products' complex", "molecules": "SiC₄H₁₂O + H₃PO₄ + SiH₄O + 3 H₂O", "free_energy_at_25_C_kJ_per_mol": {"ωB97M-V": 31.1, "PBE0-D3(BJ)": 22.7, "r²SCAN-D4": 22.7, "LC-ωPBE-D3(BJ)": 29.2, "ωB97M-V in C-PCM": 32.9}, "energy_without_thermal_terms_by_ωB97M-V_kJ_per_mol": -25.9, "centre": "Si3", "centre's_charge": 1.58, "centre's_neighbours": [{"atoms": "Si3–O6", "group": "OH(Si), which leaves", "length_ang": 3.935, "bond_order": 0, "charge": -0.88, "hydrogen_bonds_accepted": 2}, {"atoms": "Si3–C2", "group": "CH₂(C)", "length_ang": 1.872, "bond_order": 0.81, "charge": -0.71}, {"atoms": "Si3–C4", "group": "CH₃", "length_ang": 1.861, "bond_order": 0.85, "charge": -0.91}, {"atoms": "Si3–C5", "group": "CH₃", "length_ang": 1.864, "bond_order": 0.84, "charge": -0.91}, {"atoms": "Si3–O14", "group": "OH", "length_ang": 1.691, "bond_order": 0.69, "charge": -0.85, "hydrogen_bonds_accepted": 1}]}], "barrier": {"at_25_C_kJ_per_mol": {"ωB97M-V": 99.0, "PBE0-D3(BJ)": 102.2, "r²SCAN-D4": 101.7, "LC-ωPBE-D3(BJ)": 100.1, "ωB97M-V in C-PCM": 110.7}, "range_over_the_methods_kJ_per_mol": 11.7, "that_range_as_percent_of_ωB97M-V's_barrier": 12, "by_ωB97M-V_it_runs": "from the separate reactants to saddle 1", "its_parts_by_ωB97M-V_kJ_per_mol": {"energy_in_a_vacuum": 52.0, "the_continuum": -18.9, "zero_point_energy": 9.1, "thermal_enthalpy": -0.9, "minus_T_times_entropy": 57.6}, "the_same_rise_by_the_structures'_B3LYP-D4_kJ_per_mol": 107.0}, "rates": [{"celsius": 25, "barrier_by_ωB97M-V_kJ_per_mol": 99.0, "log10_of_the_rate_per_second_with_1_mol_per_L_of_etchant": {"ωB97M-V": -4.5, "PBE0-D3(BJ)": -5.1, "r²SCAN-D4": -5.0, "LC-ωPBE-D3(BJ)": -4.7, "ωB97M-V in C-PCM": -6.6}, "log10_of_the_dilute_rate_constant_from_the_separate_reactants_by_ωB97M-V_L_per_mol_s": -4.5}, {"celsius": 80, "barrier_by_ωB97M-V_kJ_per_mol": 110.2, "log10_of_the_rate_per_second_with_1_mol_per_L_of_etchant": {"ωB97M-V": -3.4, "PBE0-D3(BJ)": -3.9, "r²SCAN-D4": -3.8, "LC-ωPBE-D3(BJ)": -3.6, "ωB97M-V in C-PCM": -5.2}}, {"celsius": 160, "barrier_by_ωB97M-V_kJ_per_mol": 126.6, "log10_of_the_rate_per_second_with_1_mol_per_L_of_etchant": {"ωB97M-V": -2.3, "PBE0-D3(BJ)": -2.7, "r²SCAN-D4": -2.6, "LC-ωPBE-D3(BJ)": -2.4, "ωB97M-V in C-PCM": -3.7}}], "net_reaction": {"about": "That bond's reaction with the neutral reagent, between separate molecules in the continuum with no explicit water, each at 1 mol/L but for water, which is pure. Against eight measured equilibria, ωB97M-V's net reactions are 28 kJ/mol (109%) too favourable for the four in which HF replaces a borate's OH, and 6 (47%) off on average for the rest.", "smiles": "CC[Si](C)(C)O[SiH3] + O >> CC[Si](C)(C)O + O[SiH3]", "free_energy_at_25_C_kJ_per_mol": {"ωB97M-V": 8.2, "PBE0-D3(BJ)": 9.1, "r²SCAN-D4": 7.6, "LC-ωPBE-D3(BJ)": 10.9, "CCSD(T)": 9.9, "ωB97M-V in C-PCM": 9.0}, "energy_without_thermal_terms_by_ωB97M-V_kJ_per_mol": 22.7}, "starts_in_the_search": 10600, "series": ["Si(CH₃)₂R–OSiH₃, in which what changes is the group R on the centre", "Si(C₂H₅)(CH₃)₂–OSiH₃ with each etchant"], "structures_ang": {"the separate cluster": ["C -1.824 -1.480 0.449", "C -1.328 -0.058 0.755", "Si 0.481 0.246 0.380", "C 0.918 2.033 0.685", "C 1.589 -0.900 1.342", "O 0.741 -0.093 -1.238", "Si 0.178 0.217 -2.743", "H -1.691 -1.732 -0.616", "H -2.895 -1.600 0.682", "H -1.273 -2.235 1.033", "H -1.922 0.684 0.191", "H -1.488 0.182 1.823", "H 0.768 2.293 1.746", "H 1.971 2.233 0.429", "H 0.285 2.703 0.079", "H 1.465 -0.734 2.426", "H 1.354 -1.956 1.130", "H 2.649 -0.728 1.091", "H 0.632 -0.861 -3.654", "H -1.307 0.268 -2.753", "H 0.697 1.518 -3.236"], "the reactants' complex": ["C -2.321 0.871 -1.955", "C -1.354 -0.301 -1.730", "Si -1.476 -1.135 -0.067", "C -3.207 -1.708 0.317", "C -0.250 -2.524 0.102", "O -1.075 0.053 1.083", "Si -1.387 0.242 2.702", "O 1.571 1.389 -3.554", "O 2.695 2.523 1.015", "P 1.915 1.745 -0.095", "O 0.376 2.040 0.099", "O 2.335 2.519 -1.381", "O 2.189 0.275 -0.119", "O 2.124 -1.058 -2.508", "O 2.246 -1.016 2.292", "O 2.455 1.471 3.352", "H -2.175 1.663 -1.204", "H -2.178 1.329 -2.947", "H -3.373 0.547 -1.889", "H -0.312 0.034 -1.861", "H -1.512 -1.083 -2.495", "H -3.524 -2.463 -0.422", "H -3.925 -0.873 0.281", "H -3.266 -2.172 1.316", "H -0.252 -2.928 1.128", "H -0.506 -3.346 -0.587", "H 0.769 -2.183 -0.133", "H -0.608 1.412 3.164", "H -2.834 0.481 2.917", "H -0.974 -0.973 3.444", "H 1.711 0.439 -3.296", "H 0.612 1.482 -3.672", "H 2.596 2.139 1.963", "H -0.166 1.279 0.459", "H 2.006 2.105 -2.265", "H 2.130 -0.662 -1.603", "H 1.365 -1.660 -2.510", "H 1.471 -1.586 2.402", "H 2.175 -0.649 1.379", "H 1.628 1.761 3.768", "H 2.308 0.520 3.108"], "saddle 1": ["C -0.226 -1.152 -2.372", "C 0.056 -0.238 -1.171", "Si -1.476 0.463 -0.356", "C -3.186 -0.048 -0.900", "C -1.319 1.390 1.253", "O -1.493 -1.485 0.852", "Si -2.382 -2.885 0.774", "O -1.439 2.021 -1.452", "O 2.591 -1.778 1.143", "P 1.852 -0.982 2.307", "O 2.001 0.499 2.113", "O 2.637 -1.448 3.640", "O 0.467 -1.539 2.495", "O 2.624 1.963 0.003", "O 3.564 -0.447 -0.911", "O 0.707 3.392 -1.272", "H -0.810 -2.038 -2.077", "H -0.797 -0.630 -3.157", "H 0.711 -1.511 -2.827", "H 0.638 -0.782 -0.417", "H 0.686 0.608 -1.488", "H -3.148 -0.930 -1.558", "H -3.688 0.759 -1.457", "H -3.813 -0.295 -0.030", "H -1.300 0.736 2.133", "H -2.173 2.081 1.349", "H -0.400 1.997 1.248", "H -3.753 -2.649 1.286", "H -2.467 -3.348 -0.630", "H -1.711 -3.914 1.606", "H -0.589 2.605 -1.381", "H -2.208 2.614 -1.408", "H 2.955 -1.239 0.372", "H -0.693 -1.488 1.486", "H 3.556 -1.134 3.680", "H 2.359 1.448 0.819", "H 3.349 2.542 0.285", "H 3.267 0.479 -0.735", "H 3.083 -0.719 -1.708", "H 0.571 4.206 -0.763", "H 1.397 2.878 -0.771"], "the products' complex": ["C 1.870 0.439 2.547", "C 0.698 -0.450 2.991", "Si 0.433 -1.990 1.962", "C 1.958 -3.056 1.907", "C -1.073 -2.917 2.553", "O -1.958 -0.042 -0.483", "Si -3.537 -0.533 -0.645", "O -1.280 2.467 -4.187", "O 1.775 -0.350 -1.248", "P 1.113 0.900 -1.917", "O 2.133 1.258 -3.037", "O -0.285 0.635 -2.396", "O 1.158 2.108 -0.911", "O 0.168 -1.544 0.352", "O -0.829 2.164 0.755", "O 1.327 3.067 -4.653", "H 1.735 0.793 1.514", "H 1.974 1.329 3.189", "H 2.828 -0.106 2.583", "H 0.837 -0.774 4.040", "H -0.245 0.126 2.983", "H 1.786 -3.961 1.303", "H 2.244 -3.371 2.924", "H 2.809 -2.508 1.470", "H -0.956 -3.222 3.606", "H -1.973 -2.283 2.482", "H -1.244 -3.824 1.950", "H -4.362 0.549 -1.237", "H -4.010 -0.846 0.722", "H -3.623 -1.739 -1.505", "H -1.788 3.141 -3.709", "H -1.026 1.803 -3.502", "H 1.173 -0.851 -0.587", "H 0.393 2.144 -0.236", "H 1.846 2.012 -3.679", "H -1.414 0.210 -1.288", "H -0.673 -1.069 0.148", "H -0.537 1.977 1.661", "H -1.337 1.368 0.477", "H 1.550 3.962 -4.354", "H 0.342 2.984 -4.542"]}, "run_times": ["search by a learned potential (OrbMol-v2) plus a model of solvation (41 atoms): 1,190 s on 32 vCPUs (AMD EPYC).", "convergence of saddles, with the descents to their ends, by B3LYP-D4 in C-PCM water, in PySCF, 3 runs (41 atoms): 2,215 to 3,318 s each on 16 vCPUs (AMD EPYC, Intel Xeon).", "relaxation of the lowest candidates by B3LYP-D4 in C-PCM water, in PySCF, 2 runs (41 atoms): 800 to 1,049 s each on 16 vCPUs (AMD EPYC).", "vibrations by B3LYP-D4 in C-PCM water, in PySCF, 6 runs (41 atoms): 931 to 1,240 s each on 32 vCPUs (AMD EPYC, Intel Xeon).", "def2-TZVPD single points in PySCF, in four functionals in SMD water, and in ωB97M-V also in C-PCM and a vacuum, 4 runs (41 atoms): 1,640 to 1,930 s each on 8 vCPUs (AMD EPYC, Intel Xeon).", "search by a learned potential (OrbMol-v2) plus a model of solvation, 3 runs (18 to 21 atoms): 25 to 636 s each on 16 vCPUs (AMD EPYC, Intel Xeon).", "relaxation of the lowest candidates by B3LYP-D4 in C-PCM water, in PySCF, 4 runs (3 to 21 atoms): 17 to 348 s each on 4 vCPUs (AMD EPYC).", "vibrations by B3LYP-D4 in C-PCM water, in PySCF, 3 runs (18 to 21 atoms): 185 to 343 s each on 16 vCPUs (AMD EPYC).", "relaxation of the lowest candidates by B3LYP-D4 in C-PCM water, in PySCF (20 atoms): 182 s on 8 vCPUs (AMD EPYC).", "search by a learned potential (OrbMol-v2) plus a model of solvation, 2 runs (3 to 6 atoms): 10 to 18 s each on 4 vCPUs (AMD EPYC).", "vibrations by B3LYP-D4 in C-PCM water, in PySCF, 2 runs (3 to 6 atoms): 7 to 21 s each on 4 vCPUs (AMD EPYC).", "def2-TZVPD single points in PySCF, in four functionals in SMD water, and in ωB97M-V also in C-PCM and a vacuum, 5 runs (3 to 21 atoms): 18 to 464 s each on 4 vCPUs (AMD EPYC, Intel Xeon)."]}